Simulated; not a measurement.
{"formula": "PuICl6", "space_group": "C2/m", "property": "refractive index and optical absorption", "method": {"name": "r²SCAN+rVV10 by independent particles, moved to HSE06's gap, without excitons, local fields, phonons or spin–orbit coupling", "program": "dft", "known_error": "We have no test on magnets, and in our tests on 54 other crystals with direct gaps over 1.2 eV, it missed the refractive index measured below the gap by 3% on average."}, "notes": ["Spin–orbit coupling, which is left out, splits a partly filled f shell, and may change the gap and this spectrum markedly.", "The onsets share the error of HSE06's gap. We have no test on such magnets, and in our tests on four magnetic dioxides of actinides HSE06 missed the measured gap by 0.3 eV on average.", "The remaining notes are on the crystal's structure and ground state.", "A partly filled 5f shell has several states in r²SCAN, and a calculation can end in one that is up to 0.1 eV per atom above the lowest, with another gap and another ranking of the magnetic orders.", "r²SCAN puts the filled 5f levels of plutonium too high and the empty ones too low, so the real gap may be much wider than r²SCAN's, as it was by 1.5 to 2 eV in our tests of three dioxides.", "The ground state's band edges weren't searched for again with spin–orbit coupling, so its gap with that may be too wide. The ground state's two gaps alone don't show whether spin–orbit coupling has inverted the bands.", "r²SCAN+rVV10 can choose the wrong magnetic order, or give one to a crystal that really has none."], "caution": "Some of these results are doubtful; see the notes after them.", "values": {"refractive_index_at_long_wavelengths": 2.23, "electronic_permittivity": 4.97, "refractive_index_at_589_nm": 2.38, "refractive_index_at_589_nm_by_polarisation": {"at 13° from c": 2.01, "at 31° from a": 2.31, "along b": 2.77}, "birefringence_at_long_wavelengths": 0.184, "birefringence_at_589_nm": 0.755, "abbe_number": null, "onset_of_direct_absorption_at_1_per_μm_eV": 0.88, "onset_above_band_gap_eV": 0.09, "onset_of_direct_absorption_at_10_per_μm_eV": 2.48, "direct_absorption_at_589_nm_per_μm": 3.0, "efficiency_of_an_ideal_solar_cell_0.5_μm_thick_by_direct_absorption_percent": 23.8}, "structure": {"cell": {"a": 15.474, "b": 9.38, "c": 10.914, "beta": 133.71}, "sites": [["Pu", "4e", 0.25, 0.25, 0], ["I", "4f", 0.25, 0.25, 0.5], ["Cl", "4i", 0.1486, 0, 0.4089], ["Cl", "4i", 0.2276, 0, 0.0905], ["Cl", "8j", 0.0672, 0.3186, 0.9305], ["Cl", "8j", 0.1265, 0.1793, 0.7033]], "relaxed_in": "r²SCAN+rVV10", "starting_structure": "a calculated one from the Alexandria database"}, "ground_state": {"method": "r²SCAN+rVV10", "program": "dft", "energy_above_hull_meV_per_atom": 173, "magnetic_order": "antiferromagnetic"}, "notes_on_the_results": {"notes": ["Every transition is moved up by 0.62 eV, which makes the least direct gap 0.79 eV, as in HSE06. That is also its band gap.", "The transition across r²SCAN+rVV10's least direct gap is forbidden or nearly so: its Kane energy 2|p|²/m is under 0.01 eV. No transition at that point up to 3.0 eV higher has a mean Kane energy of 1 eV.", "Some polarisation reaches 1 per μm at 0.80 eV, and each has done so by 1.03 eV. But they don't all reach it at once until 1.34 eV.", "Up to 8 eV, the mean ε₂, smoothed by 0.1 eV, has peaks of 1.6 at 1.6 eV, 5.4 at 2.7 eV, 4.7 at 4.3 eV and 2.7 at 6.3 eV.", "Light of 589 nm lies above the direct gap, so the index there is the real part of a complex one, which we haven't tested and which can change fast with the wavelength. The mean index rises by 0.7906 from 656 to 486 nm, for an Abbe number of 1.8, which doesn't count, since the crystal absorbs at or near those wavelengths.", "Sunlight (AM1.5G) offers 55.3 mA/cm² above the band gap of 0.79 eV, of which a film 500 nm thick on a mirror, with no reflection at its front, absorbs 51.4. With only the radiative loss of a perfect absorber with that gap, a film's efficiency would be 23.8%. That is as uncertain as the absorption near the edge.", "The shift exceeds the gap that it corrects, so the strength of the absorption near the edge is uncertain. Where that absorption is strong, the index is uncertain too, even at long wavelengths. In a magnet one shift for all transitions is crude, and those within an ion's own shell, which colour many such crystals, are missing. Local fields would lower the index and the absorption most for light polarised perpendicular to its chains. With Pu, spin–orbit coupling could lower the edge by anything from almost nothing to about 1.2 eV, and no value from this spectrum is corrected for that. If p, d or f levels of Pu and I form a band edge, spin–orbit coupling mixes them, which can brighten a weak or forbidden transition, though not one that parity forbids, and can shrink the spread between polarisations. r²SCAN+rVV10 misplaces the f levels of Pu, so the transitions from or to them are unreliable.", "The remaining notes are on the crystal's structure and ground state.", "The crystal's relaxation moved far from the starting structure.", "The ground state's moments on plutonium are the spins alone, without the orbital moments that spin–orbit coupling brings. The real moments on plutonium, and their order, may be quite different, or they may vanish."]}, "run_times": {"this_property": ["HSE06 single point with band energies, 3 runs (32 atoms, 4 k-points, spin-polarised): from 28 min to 50 min (both of those: bands at 4 k-points) on 32 vCPUs (Intel Xeon), summing to 1.9 h.", "PBEsol+U single point, 2 runs (32 atoms, 3 k-points, spin-polarised): 2.2 to 2.4 min each on 4 vCPUs (Intel Xeon).", "PBEsol+U single point (32 atoms, 3 k-points, spin-polarised): 99 s on 16 vCPUs (Intel Xeon).", "PBEsol+U search for the lowest filling of the orbitals (32 atoms, 3 k-points, spin-polarised, light settings): 9.1 min on 4 vCPUs (Intel Xeon).", "r²SCAN+rVV10 single point with independent-particle optics, 2 runs (32 atoms, 32 k-points, spin-polarised): 15 min (1 k-point for the optics, 91 empty bands) and 39 min (241 empty bands, k·p interpolation between the k-points) on 32 vCPUs (Intel Xeon).", "r²SCAN+rVV10 single point with independent-particle optics, with its SCF unconverged (32 atoms, 32 k-points, 1 k-point for the optics, 91 empty bands, spin-polarised): 7.6 min on 16 vCPUs (Intel Xeon).", "Together these used 94 vCPU-hours."]}}